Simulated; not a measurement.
{"formula": "BiVO4", "space_group": "Pbcn", "property": "refractive index and optical absorption", "method": {"name": "r²SCAN by independent particles, moved to HSE06's gap, without excitons, local fields, phonons or spin–orbit coupling", "program": "dft", "known_error": "In our tests on 54 crystals with direct gaps over 1.2 eV, it missed the refractive index measured below the gap by 3% on average, while Abbe numbers were about a quarter too high, and absorption near the edge was often only half the measured."}, "notes": ["If p, d or f levels of Bi form a band edge, spin–orbit coupling mixes them, which can brighten a weak or forbidden transition, though not one that parity forbids, and can shrink the spread between polarisations.", "The onsets share the error of HSE06's gap. In our tests on 25 oxides of early transition metals to which it gave 2 to 4 eV, HSE06 missed the measured gap, mostly an edge of absorption, by 0.4 eV on average, and was usually too wide.", "Coordinates of k are in the reciprocal axes of the conventional cell.", "The remaining notes are on the crystal's structure and ground state.", "A real form can lie above another if it is made at high pressure or temperature. DFT can also misrank two forms, as r²SCAN puts rutile above anatase, and hcp Co above bcc.", "With spin–orbit coupling a gap in r²SCAN is usually too narrow, so it needn't be nearer the real one than the gap without."], "caution": "Some of these results are doubtful; see the notes after them.", "values": {"refractive_index_at_long_wavelengths": 2.36, "electronic_permittivity": 5.57, "refractive_index_at_589_nm": 2.47, "refractive_index_at_589_nm_by_polarisation": {"along a": 2.47, "along b": 2.43, "along c": 2.5}, "birefringence_at_long_wavelengths": 0.05, "birefringence_at_589_nm": 0.07, "abbe_number": 17, "onset_of_direct_absorption_at_1_per_μm_eV": 3.73, "onset_above_band_gap_eV": 0.0, "onset_of_direct_absorption_at_10_per_μm_eV": 3.79, "direct_absorption_at_589_nm_per_μm": 0, "efficiency_of_an_ideal_solar_cell_0.5_μm_thick_by_direct_absorption_percent": 0.4}, "measured": ["Measured: refractive index 2.5 (pucherite, orthorhombic, at 671 nm, middle principal value, lithium line).", "Measured: refractive index 2.51 (pucherite, orthorhombic, at 671 nm, greatest principal value, lithium line).", "Measured: refractive index 2.41 (pucherite, at 671 nm, least principal value).", "Measured: refractive index 2.5 (pucherite, at 589 nm, middle principal value).", "Measured: refractive index 2.51 (pucherite, at 671 nm, greatest principal value)."], "structure": {"cell": {"a": 5.023, "b": 11.979, "c": 5.307}, "sites": [["Bi", "4c", 0, 0.1148, 0.25], ["V", "4c", 0, 0.3935, 0.25], ["O", "8d", 0.1467, 0.3076, 0.0436], ["O", "8d", 0.2442, 0.0343, 0.9154]], "relaxed_in": "r²SCAN", "starting_structure": "a measured one from the Crystallography Open Database"}, "ground_state": {"method": "r²SCAN", "program": "dft", "energy_above_hull_meV_per_atom": 8, "magnetic_order": "none"}, "notes_on_the_results": {"notes": ["Every transition is moved up by 0.89 eV, which makes the least direct gap 3.73 eV, as in HSE06. That is also its band gap.", "The transition across r²SCAN's least direct gap, at a point near k = (0.46, 0, 0), is weak: its Kane energy 2|p|²/m is 0.11 eV, as a mean over polarisations (0.00 along a, 0.00 along b and 0.32 along c). The first transition at that point whose mean Kane energy is 1 eV or more lies 0.07 eV higher. But absorption is strong just above that gap, so the transition across the least direct gap doesn't describe the edge.", "Some polarisation reaches 1 per μm at 3.73 eV, and at 3.83 eV all of them do, a spread of 0.09 eV. By axis, it is first reached at 3.73 eV along a, 3.83 eV along b and 3.73 eV along c.", "Up to 11 eV, the mean ε₂, smoothed, has peaks of 5.8 at 5.3 eV and 10 at 7.5 eV.", "Spin–orbit coupling, which is left out, narrows the least direct gap by 0.24 eV, and may move the onsets by as much.", "The remaining notes are on the crystal's structure and ground state.", "The crystal lies 8 meV per atom above another structure of this formula, one from the Materials Project in space group I4_1/a.", "Without spin–orbit coupling, a wide gap in r²SCAN of an oxide of Bi is typically within about 10% of the measured edge of absorption."]}, "run_times": {"this_property": ["HSE06 single point with band energies (24 atoms, 36 k-points, bands at 6 k-points): 46 s on 16 vCPUs (AMD EPYC).", "r²SCAN single point with independent-particle optics, 2 runs (24 atoms, 60 k-points): 20 s (1 k-point for the optics, 58 empty bands) and 9.0 min (90 empty bands) on 4 vCPUs (AMD EPYC).", "Together these used 50 vCPU-minutes."]}}